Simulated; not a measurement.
{"formula": "NbO2F", "space_group": "Cc", "property": "phonon spectrum", "method": {"name": "harmonic phonons by finite displacements in r²SCAN", "program": "The DFT code for the forces and phonopy 4.13 for the dynamical matrices, with our own scripts for the force constants, their interpolation and the sums", "known_error": "In our tests of r²SCAN on insulators without moments, the highest optical frequency at Γ, without any longitudinal shift, was typically 1.3% from the measured one (91 crystals) and the entropy at 298 K 1.2% (62), with nine in ten within about 6 and 4%, but one soft polar mode was 30% too low. Those tests had phonopy's usual interpolation, and not this one, which hasn't been tested against measurement. It's least sure for the softest sound waves, which it can make too stiff or too soft, and so for the displacements, above all in layers, chains or molecules."}, "notes": ["The force constants are from frozen waves at 6 distinct wavevectors, on a superlattice that is at least 10 Å across. One further wave was calculated apart, and the interpolation doesn't use it.", "The LO–TO splitting is from Born charges and ε∞ found by perturbation theory with r²SCAN.", "The optical frequencies at Γ are without the shift of the longitudinal modes.", "The sums over the modes are given whether or not the crystal survives to each temperature, and leave out anharmonicity and thermal expansion.", "An instability between the calculated wavevectors could be missed, as could a weak one to a uniform strain.", "The Debye temperature is that of a Debye spectrum with the same mean frequency, and can lie far from the usual one, which rests on the sound waves.", "Wavevectors q are in the reciprocal axes of the conventional cell.", "The remaining notes are on the crystal's structure and ground state.", "The gap in r²SCAN is typically 20 to 30% too narrow, by our tests."], "values": {"has_imaginary_modes": false, "highest_frequency_cm-1": 1031, "optical_frequencies_at_gamma_cm-1": [56, 68, 119, 132, 155, 180, 200, 205, 215, 318, 352, 362, 369, 402, 412, 424, 428, 563, 572, 682, 1001], "highest_longitudinal_frequency_at_gamma_cm-1": 1031, "frequencies_at_zone_boundary_cm-1": {"q = (1, 0, 0)": [35, 62, 87, 95, 132, 182, 192, 204, 224, 228, 253, 280, 288, 313, 332, 393, 399, 410, 427, 462, 540, 588, 946, 963], "q = (1/2, 1/2, 1/2)": [58, 61, 81, 101, 145, 171, 185, 201, 211, 212, 245, 247, 277, 295, 371, 388, 405, 410, 425, 451, 553, 666, 898, 979], "q = (1/2, 1/2, 0)": [97, 106, 119, 128, 156, 163, 193, 209, 225, 235, 264, 281, 298, 310, 338, 366, 389, 410, 416, 474, 574, 651, 880, 1019], "q = (1, 0, 1/2)": [100, 100, 131, 131, 161, 161, 210, 210, 247, 247, 260, 260, 298, 298, 349, 349, 398, 398, 431, 431, 646, 646, 970, 970], "q = (0, 0, 1/2)": [116, 116, 132, 132, 151, 151, 220, 220, 237, 237, 249, 249, 305, 305, 362, 362, 393, 393, 431, 431, 642, 642, 971, 971]}, "dispersion_cm-1": {"(ζ, 0, 0)": {"ζ = 0": [0, 0, 0, 63, 68, 119, 134, 155, 180, 205, 215, 300, 318, 355, 362, 369, 411, 412, 428, 432, 565, 682, 950, 1001], "ζ = 1/4*": [30, 32, 49, 81, 87, 135, 153, 167, 197, 207, 216, 303, 319, 345, 355, 360, 411, 413, 427, 434, 569, 674, 959, 992], "ζ = 1/2*": [44, 52, 81, 112, 124, 146, 180, 196, 205, 219, 235, 301, 301, 323, 343, 369, 409, 414, 425, 440, 577, 643, 970, 971], "ζ = 3/4*": [42, 59, 86, 132, 137, 165, 166, 204, 220, 222, 265, 283, 286, 317, 331, 393, 405, 405, 426, 452, 581, 585, 951, 968], "ζ = 1": [35, 62, 87, 95, 132, 182, 192, 204, 224, 228, 253, 280, 288, 313, 332, 393, 399, 410, 427, 462, 540, 588, 946, 963]}, "(0, ζ, 0)": {"ζ = 0": [0, 0, 0, 56, 68, 119, 132, 166, 180, 200, 214, 269, 323, 352, 363, 393, 402, 418, 424, 531, 563, 572, 830, 1031], "ζ = 1/4*": [46, 59, 66, 90, 102, 141, 160, 183, 187, 208, 221, 270, 313, 339, 360, 393, 399, 412, 420, 526, 567, 579, 838, 1029], "ζ = 1/2*": [84, 102, 117, 128, 151, 162, 174, 203, 220, 230, 244, 251, 302, 321, 343, 387, 395, 411, 414, 504, 572, 584, 860, 1022], "ζ = 3/4*": [77, 97, 99, 137, 153, 174, 187, 207, 209, 234, 244, 270, 306, 319, 327, 386, 397, 409, 426, 469, 559, 584, 899, 1001], "ζ = 1": [35, 62, 87, 95, 132, 182, 192, 204, 224, 228, 253, 280, 288, 313, 332, 393, 399, 410, 427, 462, 540, 588, 946, 963]}, "(0, 0, ζ)": {"ζ = 0": [0, 0, 0, 56, 68, 129, 155, 163, 183, 205, 215, 314, 318, 352, 362, 369, 402, 412, 428, 437, 564, 682, 936, 1001], "ζ = 1/8*": [26, 35, 49, 76, 85, 139, 160, 177, 188, 207, 216, 313, 314, 351, 355, 369, 400, 411, 428, 436, 571, 680, 938, 999], "ζ = 1/4*": [65, 73, 86, 113, 113, 164, 166, 195, 208, 213, 225, 299, 312, 339, 352, 365, 396, 407, 429, 434, 591, 674, 945, 994], "ζ = 3/8*": [99, 106, 113, 130, 141, 159, 198, 216, 219, 231, 237, 277, 305, 318, 359, 362, 392, 401, 430, 432, 617, 662, 957, 984], "ζ = 1/2": [116, 116, 132, 132, 151, 151, 220, 220, 237, 237, 249, 249, 305, 305, 362, 362, 393, 393, 431, 431, 642, 642, 971, 971]}}, "density_of_states": {"bin_width_cm-1": 100, "percent_of_modes": [8, 23, 22, 15, 15, 3, 5, 0, 1, 6, 1]}, "mean_frequency_cm-1": 341, "mean_frequency_by_element_cm-1": {"Nb": 263, "O": 419, "F": 265}, "debye_temperature_of_the_mean_frequency_K": 655, "widest_gap_cm-1": 148, "branch_groups": [{"branches": 20, "range_cm-1": [0, 531], "kinetic_energy_percent": {"O": 42, "F": 29, "Nb": 29}}, {"branches": 2, "range_cm-1": [540, 682], "kinetic_energy_percent": {"O": 90}}, {"branches": 2, "range_cm-1": [830, 1031], "kinetic_energy_percent": {"O": 91}}], "zero_point_energy_meV_per_atom": 63.5, "vibrational_free_energy_meV_per_atom": {"50 K": 63, "100 K": 62, "200 K": 51, "298 K": 33, "600 K": -60, "1000 K": -239}, "vibrational_entropy_J_per_K_mol_atoms": {"50 K": 1.5, "100 K": 5.5, "200 K": 14.3, "298 K": 21.4, "600 K": 36.6, "1000 K": 48.7}, "isochoric_heat_capacity_J_per_K_mol_atoms": {"50 K": 3.3, "100 K": 9.0, "200 K": 16.2, "298 K": 19.6, "600 K": 23.1, "1000 K": 24.2}, "isochoric_specific_heat_at_298_K_J_per_g_K": 0.544, "mean_on_site_force_constant_N_per_m": {"Nb": 532, "O": 236, "F": 101}, "rms_displacement_along_one_axis_at_298_K_Å": {"Nb": 0.07, "O": 0.109, "F": 0.121}, "rms_displacement_along_one_axis_at_0_K_Å": {"Nb": 0.033, "O": 0.064, "F": 0.067}, "rms_displacement_by_axis_at_298_K_Å": {"Nb": {"a": 0.071, "b": 0.07, "c": 0.072}, "O": {"a": 0.101, "b": 0.117, "c": 0.114}, "F": {"a": 0.125, "b": 0.107, "c": 0.122}}}, "structure": {"cell": {"a": 9.389, "b": 5.545, "c": 5.595, "beta": 125.55}, "sites": [["Nb", "4a", 0, 0.2183, 0], ["O", "4a", 0.0391, 0.0274, 0.7668], ["O", "4a", 0.2614, 0.3016, 0.2713], ["F", "4a", 0.4859, 0.0246, 0.7671]], "relaxed_in": "r²SCAN", "starting_structure": "a calculated one from the Materials Project"}, "ground_state": {"method": "r²SCAN", "program": "dft", "energy_above_hull_meV_per_atom": 37, "magnetic_order": "none"}, "notes_on_the_results": {"notes": ["For the interpolation, each force constant, apart from the dipoles' part, which is summed by Ewald's method, is shared among its pair's periodic images, with weights that fall as the seventh power of their distance, and the shares are then adjusted to meet Born and Huang's conditions of rotational invariance and zero stress. That leaves the modes at the superlattice's own wavevectors as they were calculated.", "Calculated apart, the lowest mode is 28 cm⁻¹ at q = (1/8, 1/8, −1/8), where the interpolation gives 26.", "The zone's boundary is listed only where a wave doubles the cell. The softest mode there has 83% of its kinetic energy on Nb and 15% on O, and moves the atoms mostly along c.", "The dispersion's lines are in the reciprocal axes of the conventional cell, and run from Γ up to the wave that doubles the primitive cell. A point with * is interpolated, which is least sure for the lowest branches, and can make a real mode imaginary, or an imaginary one real. At ζ = 0 the longitudinal modes have their shift for that direction.", "The remaining notes are on the crystal's structure and ground state.", "The crystal lies 37 meV per atom above another structure of this formula, one from our own calculations in space group P3_121."]}, "run_times": {"this_property": ["r²SCAN single point, 112 runs: from 11 s (8 atoms, 128 k-points) to 22 s (16 atoms, 64 k-points) on 4 vCPUs (AMD EPYC), summing to 33 min.", "r²SCAN single point, 24 runs (64 atoms, 25 k-points): 26 to 48 s each on 16 vCPUs (AMD EPYC), summing to 13 min.", "r²SCAN DFPT permittivity and Born charges with their ground state (8 atoms, 5×5×5 k-mesh, further k-points of its own for the field's response): 4 s on one H100 GPU.", "phonopy, phonon spectrum and thermal properties from given force constants (8 atoms): 6 s on 4 vCPUs (AMD EPYC).", "phonopy, phonon spectrum and thermal properties from given force constants (8 atoms): 35 s on 1 vCPU (Intel Xeon).", "phonopy, phonon density of states from given force constants (8 atoms): 16 s on 1 vCPU (Intel Xeon).", "phonopy, phonon dispersion from given force constants (8 atoms): 1 s on 1 vCPU (Intel Xeon).", "Together these used 5.8 vCPU-hours and 4 s of an H100."]}}